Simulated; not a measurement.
{"formula": "EuCu9Sn4", "space_group": "I4/mcm", "property": "relaxed structure and formation energy", "method": {"name": "r²SCAN", "program": "dft", "known_error": "On alloys and other crystals with few anions or none in our tests, it missed measured formation enthalpies by 0.05 eV per atom and volumes by 1.5% on average. Its competing phases and elements may have used any of our builds. Put on one zero, their energies agreed within 0.13 meV per atom in nine of ten, but about one magnetic run in fifty ended in another state."}, "notes": ["A learned potential took the relaxation's first steps, and DFT finished it. No distortion of lower symmetry was looked for, except any that an order of spins or orbitals brings, so the crystal may be unstable against one.", "The values with spin–orbit coupling rest on a further run, with no atom moved and the spins started along c. All the others leave it out.", "The hull is built from a list of measured and predicted phases of these elements, in the same method. Most of those were relaxed by a learned potential and then loosely by DFT, which in a few left the potential's cell as it was.", "In our tests the cohesive energies of 22 transition metals missed by 0.4 eV per atom on average, and a compound carries its elements' errors in proportion.", "The states at the Fermi level are averaged over about 0.1 eV.", "A label such as Cu1 counts that element's sites, in the structure's order.", "Our list of phases has no other structure of this formula, so none was compared.", "So a metal's formation energy can be about 0.1 eV too high for each Sn atom, as our fit to measured intermetallics also finds, with a wide scatter. That changes its energy above the hull only where elemental Sn is a competing phase.", "r²SCAN can choose the wrong magnetic order in a metal."], "caution": "Some of these results are doubtful; see the notes after them.", "structure": {"cell": {"a": 8.588, "c": 12.366}, "sites": [["Eu", "4a", 0, 0, 0.25], ["Cu", "4d", 0, 0.5, 0], ["Cu", "16k", 0.0546, 0.2022, 0], ["Cu", "16l", 0.1078, 0.6078, 0.3261], ["Sn", "16l", 0.1855, 0.6855, 0.1262]], "relaxed_in": "r²SCAN", "before_relaxation": {"source": "a calculated one from the Materials Project", "space_group": "I4/mcm", "cell": {"a": 8.67, "c": 12.465}, "sites": [["Eu", "4a", 0, 0, 0.25], ["Cu", "4d", 0, 0.5, 0], ["Cu", "16k", 0.0549, 0.2013, 0], ["Cu", "16l", 0.1082, 0.6082, 0.3261], ["Sn", "16l", 0.1855, 0.6855, 0.1265]]}}, "values": {"formation_energy_eV_per_atom": -0.154, "energy_above_hull_meV_per_atom": 0, "cohesive_energy_eV_per_atom": 3.74, "band_gap_eV": 0.0, "states_at_fermi_level_per_eV_per_atom": 0.23, "unenhanced_sommerfeld_coefficient_mJ_per_K2_per_mol_of_atoms": 0.53, "density_g_per_cm3": 8.73, "volume_Å3_per_atom": 16.29, "magnetic_order": "ferromagnetic", "kind_of_order_is_decided_in_this_method": false, "net_moment_μB_per_formula_unit": 6.99, "formation_energy_with_spin_orbit_eV_per_atom": -0.153, "band_gap_with_spin_orbit_eV": 0.0, "states_at_fermi_level_with_spin_orbit_per_eV_per_atom": 0.3, "dimensions_of_bonding": 3, "is_polar": false, "nearest_neighbours_Å": {"Cu–Cu": 2.52, "Cu–Sn": 2.58, "Eu–Sn": 3.49}, "neighbours": {"Eu": "8 Sn at 3.49 Å and 16 Cu (8 at 3.58 and 8 at 3.62 Å)", "Cu1": "8 Cu (4 at 2.52 and 4 at 2.60 Å) and 4 Sn at 2.74 Å [icosahedron]", "Cu2": "6 Cu at 2.54 to 2.95 Å, 4 Sn (2 at 2.73 and 2 at 2.76 Å) and 2 Eu at 3.58 Å", "Cu3": "6 Cu at 2.52 to 2.74 Å, 4 Sn (1 at 2.58, 1 at 2.65 and 2 at 2.67 Å) and 2 Eu at 3.62 Å", "Sn": "9 Cu at 2.58 to 2.76 Å, 2 Sn at 3.12 and 3.44 Å and 2 Eu at 3.49 Å"}, "lowest_mixture_of_other_formulas": [{"formula": "Cu", "share_of_atoms": 0.5}, {"formula": "EuCu2Sn2", "space_group": "C2/m", "share_of_atoms": 0.357, "formation_energy_eV_per_atom": -0.396, "structure_is_from": "the Materials Project"}, {"formula": "Sn", "share_of_atoms": 0.143}], "energy_above_that_mixture_meV_per_atom": -13}, "notes_on_the_results": {"notes": ["The formation energy is relative to distorted bcc Eu (antiferromagnetic in r²SCAN), fcc Cu and grey Sn.", "The relaxed crystal is itself among the listed phases, one from the Materials Project, and the Materials Project or the COD lists a sample in its space group.", "The magnetic order is undecided, since the lowest states are too close to rank with confidence."]}, "run_times": {"relaxation_and_ground_state": ["r²SCAN single point (28 atoms, 3×3×3 k-mesh, spin-polarised): 50 s on 4 vCPUs (Intel Xeon).", "r²SCAN single point, 12 runs (spin-polarised): from 17 s (28 atoms, 5×5×5 k-mesh, light settings) to 3.9 min (56 atoms, 108 k-points) on 16 vCPUs, summing to 18 min.", "r²SCAN relaxation (28 atoms, 5×5×5 k-mesh, spin-polarised, 5 steps): 73 s on 16 vCPUs (Intel Xeon).", "r²SCAN single point with band energies (28 atoms, 6×6×6 k-mesh, bands at 59 k-points, spin-polarised): 1.7 min on 16 vCPUs (Intel Xeon).", "r²SCAN single point with density of states (28 atoms, 75 k-points, 600-point k-mesh for the density of states, spin-polarised): 49 s on 16 vCPUs (Intel Xeon).", "r²SCAN+SOC single point with density of states (28 atoms, 75 k-points, 600-point k-mesh for the density of states): 3.4 min on 16 vCPUs (Intel Xeon).", "Together these used 6.7 vCPU-hours."]}}